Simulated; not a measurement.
{"formula": "Ba2Cu2US5", "space_group": "C2/m", "property": "effective masses", "method": {"name": "r²SCAN without spin–orbit coupling or phonons, as the bare bands' conductivity masses, averaged over each edge's carriers at 300 K", "program": "The DFT code and BoltzTraP2 26.3.1", "known_error": "We have no test on magnets or on bands as narrow as its electrons', whose masses depend strongly on the functional, and whose real carriers often hop as small polarons."}, "notes": ["A carrier's mass is the harmonic mean over directions.", "The distance to the next band is the least at one k-point, among the states within 0.1 eV of the edge.", "A density-of-states mass is that of one band with both spins which would hold as many carriers.", "The moments are held in their order, which a real crystal may have lost at 300 K. Another order, even of nearly the same energy, can halve or double a heavy mass.", "Values are capped at 50 mₑ. A heavier mass is only rough, and the interpolation's noise can make it far too light.", "In reality an actinide's 5f bands are much changed by spin–orbit coupling and by correlation, which are left out, so the figures for any edge that is made of them are only a rough guide.", "Coordinates of k are in the reciprocal axes of the conventional cell.", "The remaining notes are on the crystal's structure and ground state.", "A partly filled 5f shell has several states in r²SCAN, and a calculation can end in one that is up to 0.1 eV per atom above the lowest, with another gap and another ranking of the magnetic orders.", "The ground state's moments on uranium are the spins alone, without the orbital moments that spin–orbit coupling brings. The real moments on uranium, and their order, may be quite different, or they may vanish.", "r²SCAN puts the filled 5f levels of uranium too high and the empty ones too low, so the real gap may be much wider than r²SCAN's.", "r²SCAN can choose the wrong magnetic order, or give one to a crystal that really has none."], "caution": "Some of these results are doubtful; see the notes after them.", "structure": {"cell": {"a": 13.632, "b": 4.087, "c": 9.367, "beta": 115.99}, "sites": [["Ba", "4i", 0.1765, 0, 0.6991], ["Cu", "4i", 0.4474, 0, 0.7022], ["U", "2a", 0, 0, 0], ["S", "2d", 0, 0.5, 0.5], ["S", "4i", 0.1433, 0, 0.3071], ["S", "4i", 0.3888, 0, 0.0653]], "relaxed_in": "r²SCAN", "starting_structure": "a calculated one from the Materials Project"}, "values": {"electron_mass_mₑ": 6.2, "electron_masses_by_direction_mₑ": {"along b": 3.0, "at 17° from the normal to the ab plane": 9.0, "at 17° from a": 28}, "electron_density_of_states_mass_mₑ": 4.5, "effective_density_of_conduction_states_at_300_K_per_cm3": 2.4e+20, "conduction_bottom_at": "zone-boundary point k = (0.5, 0.5, 0)", "distance_to_the_next_conduction_band_of_its_spin_eV": 0.08, "distance_to_the_conduction_bottom_of_the_other_spin_eV": 0.33, "hole_mass_mₑ": 2.1, "hole_masses_by_direction_mₑ": {"along b": 0.81, "at 2° from a": 6.6, "at 2° from the normal to the ab plane": "over 50"}, "hole_density_of_states_mass_mₑ": 2.5, "effective_density_of_valence_states_at_300_K_per_cm3": 9.7e+19, "valence_top_at": "Γ", "distance_to_the_next_valence_band_of_its_spin_eV": 0.3, "distance_to_the_valence_top_of_the_other_spin_eV": 0.53}, "ground_state": {"method": "r²SCAN", "program": "dft", "energy_above_hull_meV_per_atom": 0, "magnetic_order": "ferromagnetic", "kind_of_order_is_decided_in_this_method": false}, "notes_on_the_results": {"notes": ["Holes, whose edge lies at Γ: 0.81 mₑ along b, 6.61 at 2° from a and 200 at 2° from the normal to the ab plane, with a harmonic mean of 2.15. Their density-of-states mass, that of one band with both spins which would hold as many carriers as all their valleys do, is 2.46 mₑ. At the edge's own wavevector, the next band of its spin lies 0.39 eV lower. Among the states within 0.1 eV of the edge, that vertical distance falls to about 0.30 eV. The other spin's edge lies about 0.53 eV lower.", "HSE06 puts the conduction bottom at zone-boundary point k = (1, 0, 0), so the electrons' masses may differ from these.", "The gap of these bands, 0.54 eV, is well under HSE06's, 1.69, so their edges may be other states than the real ones, or have other shapes.", "The remaining notes are on the crystal's structure and ground state.", "The magnetic order is undecided, since the lowest states are too close to rank with confidence.", "The magnetic order is in doubt, since the runs that ranked the orders may have filled the orbitals differently."]}, "run_times": {"this_property": ["r²SCAN single point with band energies, 5 runs (10 atoms, 189 k-points, spin-polarised): from 41 s (bands at 69 k-points) to 65 s (bands at 296 k-points) on 16 vCPUs (AMD EPYC), summing to 4.6 min.", "BoltzTraP2, band interpolation and Boltzmann transport (10 atoms, 7 bands, 579 irreducible k-points): 8 s on 4 vCPUs (AMD EPYC).", "Together these used 74 vCPU-minutes."]}}